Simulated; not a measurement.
{"formula": "SrAg2TeSe", "space_group": "P3m1", "property": "infrared spectrum", "method": {"name": "r²SCAN+rVV10, from the harmonic vibrations at Γ and the Born charges, with the response to a field in r²SCAN", "program": "dft", "known_error": "In our tests of r²SCAN on 200 measured infrared and Raman lines of 41 crystals, half of the frequencies were within 1.6% and nine in ten within 7%, soft ones worst, but no intensity was compared with a measurement."}, "notes": ["By symmetry, the optical modes are 4A1 + 4E, seen in both Raman and infrared spectra.", "Only a few kinds of bond are examined in naming a mode's motion, so it may also stretch others.", "The lines are at their harmonic, transverse frequencies. Stability away from Γ wasn't calculated. Intensities are areas, averaged over directions and for a mole of the formula as it's written. A relative one has the largest as 100. Brackets give the direction of the field that is absorbed. Only the main shares of the kinetic energy are given.", "The values leave out spin–orbit coupling.", "The remaining notes are on the crystal's structure and ground state.", "r²SCAN+rVV10 puts Cu's and Ag's filled d levels too high, so such a compound's gap is typically 0.6 to 1.1 eV too narrow, and can close.", "With spin–orbit coupling a gap in r²SCAN+rVV10 is usually too narrow, so it needn't be nearer the real one than the gap without."], "values": {"infrared_active_lines": 8, "strongest_line_cm-1": 132, "its_intensity_km_per_mol": 378, "total_intensity_km_per_mol": 681, "highest_polar_longitudinal_frequency_cm-1": 178, "lines": [{"frequency_cm-1": 43, "symmetry": "E (⊥ c)", "relative_intensity": 1, "raman_active": true, "kinetic_energy": "Ag 77%, Te 17%"}, {"frequency_cm-1": 67, "symmetry": "A1 (∥ c)", "relative_intensity": 0, "raman_active": true, "kinetic_energy": "Ag 92%"}, {"frequency_cm-1": 68, "symmetry": "E (⊥ c)", "relative_intensity": 11, "raman_active": true, "kinetic_energy": "Ag 51%, Sr 27%, Se 21%", "motion": "stretches Ag–Se"}, {"frequency_cm-1": 109, "symmetry": "A1 (∥ c)", "relative_intensity": 9, "raman_active": true, "kinetic_energy": "Ag 58%, Te 17%", "motion": "stretches Ag–Te and Ag–Se"}, {"frequency_cm-1": 119, "symmetry": "E (⊥ c)", "relative_intensity": 4, "raman_active": true, "kinetic_energy": "Te 52%, Ag 29%, Se 17%", "motion": "stretches Ag–Te"}, {"frequency_cm-1": 132, "symmetry": "E (⊥ c)", "relative_intensity": 100, "raman_active": true, "kinetic_energy": "Sr 53%, Se 41%"}, {"frequency_cm-1": 139, "symmetry": "A1 (∥ c)", "relative_intensity": 44, "raman_active": true, "kinetic_energy": "Sr 67%, Te 30%"}, {"frequency_cm-1": 153, "symmetry": "A1 (∥ c)", "relative_intensity": 10, "raman_active": true, "kinetic_energy": "Se 67%, Te 23%", "motion": "stretches Ag–Se"}]}, "structure": {"cell": {"a": 4.533, "c": 7.465}, "sites": [["Ag", "1a", 0, 0, 0], ["Ag", "1b", "1/3", "2/3", 0.2314], ["Sr", "1c", "2/3", "1/3", 0.6442], ["Te", "1a", 0, 0, 0.3792], ["Se", "1b", "1/3", "2/3", 0.8646]], "relaxed_in": "r²SCAN+rVV10", "starting_structure": "a calculated one from the Open Quantum Materials Database"}, "ground_state": {"method": "r²SCAN+rVV10", "program": "dft", "energy_above_hull_meV_per_atom": 82, "magnetic_order": "none"}, "notes_on_the_results": {"notes": ["The Born charges, as means over directions and each element's atoms, are 1.19 for Ag, 2.58 for Sr, −2.30 for Te and −2.65 for Se."]}, "run_times": {"this_property": ["r²SCAN+rVV10 finite-difference Γ-point phonons with their ground state (5 atoms, 320 k-points): 59 s on 16 vCPUs (Intel Xeon).", "r²SCAN DFPT permittivity and Born charges with their ground state (5 atoms, 320 k-points, further k-points of its own for the field's response): 40 s on 16 vCPUs (Intel Xeon).", "Together these used 26 vCPU-minutes."]}}